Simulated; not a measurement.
{"material": "amorphous SiO₂/largely crystalline HfO₂ with an oxide layer of 75% Be and 25% Li", "family": "dipole layers between amorphous silica and largely crystalline hafnia", "design": {"dopant": "Li", "codopant": "Be", "share": 75}, "added_cations_1e14_per_cm2": {"Be": 5.44, "Li": 1.81}, "method": "Learned potentials made this structure. NEP89 quenched the two films, and PET-MAD relaxed them, and then, with every mass set to 25 u, melted the middle of the stack at 5000 K, held it at 3200 K for 4.5 ps, cooled it to 1400 K in 9 ps and then to 100 K, and relaxed it. r²SCAN at 500 eV (PAW, Γ point, dipole correction) then relaxed it for up to 12 steps, towards 0.12 eV/Å. Atoms tagged 0 stayed where the potentials put them, and those tagged 2 moved as one body. The undoped stacks' and crystalline oxides' values were calculated beforehand in the DFT code, with the same PAW files. A threshold shift is the vacuum step of a blank, which is the same stack with a layer of HfO₂, less this stack's.", "check_against_measurements": "This method missed its check: for six elements, differences between mean shifts were 0.32 V off, where 0.25 was allowed and predicting no change gives 0.44. That supports a large change's direction, and not its size. The other quantities are unchecked. No measured shift was compared for Be. No measured shift was compared for Li.", "limits": "There is no silicon channel, gate metal or fixed charge, and the layer was put at the interface by hand. The potentials have no explicit long-range electrostatics. PET-MAD's energies favour large dipoles more than r²SCAN's do, so it probably exaggerates differences between layers. The slab's free faces can set its gap. The melt's height is fixed by an assumed volume for each oxide, which the added thickness mostly repeats.", "note": "This is one small glass. Its step scatters from glass to glass by 0.6 to 1.2 V, depending on the layer, so only the mean of many is a prediction. A state's shares are as the DFT code divides it among the atoms, and another division would give other shares.", "zero_of_the_shifts": "The blank only adds HfO₂ to HfO₂, which should shift nothing, yet its vacuum step lies 0.26 ± 0.05 V from that of the stack with no layer, for an unknown cause. So the zero of these shifts is unsure by about that much, and those from the blank were mostly more negative than the measured ones. This layer's mean shift is negative from the blank and positive from the stack with no layer, so the calculation doesn't show which way it moves a threshold.", "threshold_shift_of_all_cells_V": {"mean": -0.21, "standard_error": 0.079, "cells": 128, "mean_from_the_stack_with_no_layer": 0.055}, "r2SCAN": {"vacuum_step_hafnia_less_silica_eV": -2.627, "slab_gap_eV": 3.748, "highest_filled_state_shares": {"Si": 0.02, "O": 0.95, "Hf": 0.0, "Be": 0.02, "Li": 0.0}, "lowest_empty_state_shares": {"Si": 0.0, "O": 0.4, "Hf": 0.6, "Be": 0.0, "Li": 0.0}, "threshold_shift_V": 1.084, "largest_force_left_eV_per_angstrom": 0.096, "dopants": {"Be": {"effective_coordination_number": 2.87, "oxygen_bond_angstrom": 1.559, "share_of_its_oxygens_on_Si": 0.41, "share_of_its_oxygens_on_Hf": 0.71}, "Li": {"effective_coordination_number": 3.36, "oxygen_bond_angstrom": 2.016, "share_of_its_oxygens_on_Si": 0.29, "share_of_its_oxygens_on_Hf": 0.86}}, "Si_O_Si_bridges": 44, "oxygens_on_one_Si": 8, "O_O_bonds": 0}, "structure_from_the_learned_potentials": {"cell_angstrom": [10.5, 10.5, 28.0], "elements": "Si O Si Si Si O O O O Si O O Si O O O O O Si O O Si O O Si Si O Si O Si O O O O Si O O Si O Si O O O Si Si O Si Si Si O Si O O O Si O O O O O O O O Si O O O O O Si O O Hf O Hf O O O O O O Hf O O O Hf Hf O Hf O O Hf Hf Hf O O Hf O Hf O O Hf Hf Hf O Hf O O O Hf O O Hf Hf Hf O O O O O O Hf O O Hf O O O O O O O O O O Hf O O Hf Hf O O O O Be O O O Li Be Be Be O O O Li Be Be O", "tags": "000010011100010000011100110110011101101110000110110000111001101111001000221212122212212122222111211121122122221122122121122111222221111112111111111111111111111", "positions_angstrom": [[8.664, 9.329, 6.47], [10.185, 8.838, 6.409], [7.684, 6.596, 6.323], [7.259, 2.282, 8.749], [8.075, 8.383, 11.712], [2.057, 10.131, 6.391], [5.978, 1.662, 7.956], [2.763, 4.8, 11.769], [4.53, 6.556, 12.86], [2.792, 2.362, 9.319], [9.453, 3.037, 5.477], [3.985, 9.291, 7.867], [4.941, 5.082, 6.497], [8.881, 1.822, 12.349], [10.035, 4.465, 7.726], [1.264, 8.725, 8.455], [8.048, 9.364, 7.99], [1.68, 3.224, 8.523], [7.469, 8.053, 8.79], [3.747, 0.344, 12.538], [3.25, 7.689, 9.78], [2.259, 0.594, 11.775], [6.226, 5.941, 5.98], [8.746, 0.332, 5.86], [5.26, 4.346, 9.417], [4.296, 5.088, 12.195], [8.416, 2.32, 7.634], [7.85, 0.89, 11.494], [6.303, 0.894, 12.019], [5.539, 1.998, 6.41], [4.389, 0.881, 6.139], [0.6, 5.902, 12.708], [0.735, 7.633, 10.803], [7.821, 1.394, 9.963], [3.386, 0.126, 7.181], [2.374, 1.898, 10.814], [0.612, 4.924, 10.194], [2.026, 5.938, 6.344], [8.499, 9.928, 11.651], [5.862, 7.314, 13.424], [6.762, 3.725, 9.297], [6.88, 1.986, 5.487], [7.811, 8.13, 5.722], [4.512, 8.522, 9.168], [0.859, 4.606, 8.64], [3.029, 3.381, 17.057], [10.357, 2.134, 13.024], [1.22, 8.806, 6.834], [1.146, 4.747, 11.723], [5.199, 5.119, 10.832], [9.922, 4.499, 6.097], [8.8, 5.603, 5.701], [1.813, 5.718, 7.945], [5.887, 7.891, 8.649], [0.286, 7.456, 12.364], [0.522, 3.372, 12.246], [6.807, 6.184, 14.047], [4.932, 5.23, 8.1], [3.539, 5.602, 5.878], [1.984, 9.856, 10.787], [1.007, 0.906, 12.83], [0.9, 5.006, 5.58], [4.934, 9.626, 10.309], [1.81, 8.471, 9.951], [8.092, 7.841, 10.217], [9.162, 7.536, 12.522], [4.967, 3.49, 6.186], [1.839, 7.519, 6.091], [0.974, 8.516, 13.292], [8.409, 1.913, 6.063], [7.998, 6.759, 7.938], [3.024, 1.074, 8.424], [6.17, 5.174, 20.998], [7.281, 3.425, 20.707], [4.821, 7.018, 18.375], [10.002, 10.422, 20.51], [2.814, 9.42, 14.915], [7.612, 1.676, 22.521], [5.09, 0.01, 16.663], [4.803, 1.672, 22.473], [10.002, 3.418, 20.505], [3.505, 10.422, 22.096], [0.5, 9.533, 15.795], [2.033, 10.421, 20.704], [7.283, 10.427, 20.708], [4.388, 0.131, 14.685], [0.918, 1.672, 20.987], [5.869, 1.671, 14.899], [0.92, 8.672, 20.989], [2.361, 8.673, 22.519], [2.36, 1.674, 22.512], [8.757, 3.422, 22.094], [0.919, 5.171, 20.988], [6.751, 1.475, 16.8], [9.278, 8.284, 18.381], [3.502, 5.385, 18.365], [6.17, 8.676, 20.996], [8.083, 0.021, 16.886], [7.292, 4.991, 17.1], [10.065, 2.534, 14.543], [4.754, 10.425, 20.513], [2.305, 8.539, 16.712], [9.877, 3.659, 18.425], [8.757, 10.424, 22.096], [7.614, 5.173, 22.523], [1.905, 1.762, 17.263], [10.055, 1.673, 22.466], [4.804, 5.173, 22.472], [2.032, 6.922, 20.706], [6.167, 1.675, 20.997], [5.84, 8.764, 18.913], [0.39, 3.772, 16.624], [3.506, 6.921, 22.098], [3.503, 3.422, 22.096], [9.259, 8.889, 16.498], [10.0, 6.921, 20.506], [4.803, 8.672, 22.469], [6.259, 6.731, 16.826], [2.36, 5.172, 22.518], [3.144, 1.678, 15.189], [5.933, 1.66, 18.69], [8.759, 6.922, 22.097], [7.613, 8.678, 22.523], [8.657, 7.535, 15.36], [4.504, 3.53, 18.464], [0.528, 1.931, 18.693], [4.752, 6.922, 20.513], [10.055, 5.17, 22.462], [4.752, 3.422, 20.514], [2.032, 3.424, 20.701], [10.055, 8.667, 22.465], [4.763, 3.884, 13.229], [8.124, 3.016, 17.437], [3.292, 8.482, 18.602], [2.401, 10.404, 17.478], [1.928, 5.252, 17.01], [0.836, 4.99, 18.873], [7.282, 6.926, 20.713], [4.273, 10.322, 18.51], [4.108, 3.475, 15.128], [3.375, 1.733, 18.738], [8.754, 5.505, 18.409], [5.999, 5.091, 18.873], [8.594, 4.854, 15.476], [9.31, 6.879, 18.992], [5.44, 8.436, 14.572], [5.596, 3.663, 16.647], [1.076, 7.023, 16.849], [6.165, 2.457, 13.146], [5.056, 0.04, 11.483], [5.323, 7.522, 15.831], [1.286, 9.401, 14.427], [4.163, 3.172, 9.501], [6.589, 8.209, 12.293], [3.945, 7.369, 16.479], [8.525, 9.972, 19.063], [9.779, 3.753, 15.418], [8.179, 6.235, 14.733], [2.864, 4.966, 15.207]]}, "structure_after_r2SCAN": {"cell_angstrom": [10.5, 10.5, 28.0], "elements": "Si O Si Si Si O O O O Si O O Si O O O O O Si O O Si O O Si Si O Si O Si O O O O Si O O Si O Si O O O Si Si O Si Si Si O Si O O O Si O O O O O O O O Si O O O O O Si O O Hf O Hf O O O O O O Hf O O O Hf Hf O Hf O O Hf Hf Hf O O Hf O Hf O O Hf Hf Hf O Hf O O O Hf O O Hf Hf Hf O O O O O O Hf O O Hf O O O O O O O O O O Hf O O Hf Hf O O O O Be O O O Li Be Be Be O O O Li Be Be O", "tags": "000010011100010000011100110110011101101110000110110000111001101111001000221212122212212122222111211121122122221122122121122111222221111112111111111111111111111", "positions_angstrom": [[8.664, 9.329, 6.47], [10.185, 8.838, 6.409], [7.684, 6.596, 6.323], [7.259, 2.282, 8.749], [8.007, 8.371, 11.722], [2.057, 10.131, 6.391], [5.978, 1.662, 7.956], [2.698, 4.797, 11.676], [4.39, 6.567, 12.796], [2.79, 2.362, 9.312], [9.453, 3.037, 5.477], [3.985, 9.291, 7.867], [4.941, 5.082, 6.497], [8.847, 1.834, 12.285], [10.035, 4.465, 7.726], [1.264, 8.725, 8.455], [8.048, 9.364, 7.99], [1.68, 3.224, 8.523], [7.469, 8.053, 8.79], [3.689, 0.334, 12.511], [3.246, 7.689, 9.79], [2.204, 0.584, 11.741], [6.226, 5.941, 5.98], [8.746, 0.332, 5.86], [5.256, 4.338, 9.412], [4.212, 5.084, 12.146], [8.416, 2.32, 7.634], [7.801, 0.887, 11.476], [6.246, 0.929, 11.976], [5.539, 1.998, 6.41], [4.389, 0.881, 6.139], [0.554, 5.893, 12.693], [0.692, 7.603, 10.768], [7.805, 1.35, 9.936], [3.386, 0.126, 7.181], [2.344, 1.892, 10.8], [0.534, 4.905, 10.182], [2.026, 5.938, 6.344], [8.416, 9.921, 11.732], [5.732, 7.3, 13.358], [6.763, 3.72, 9.311], [6.88, 1.986, 5.487], [7.811, 8.13, 5.722], [4.512, 8.522, 9.168], [0.859, 4.606, 8.64], [2.786, 3.316, 16.987], [10.304, 2.117, 12.984], [1.22, 8.806, 6.834], [1.085, 4.742, 11.699], [5.179, 5.109, 10.833], [9.922, 4.499, 6.097], [8.8, 5.603, 5.701], [1.813, 5.718, 7.945], [5.887, 7.891, 8.649], [0.204, 7.43, 12.316], [0.504, 3.367, 12.267], [6.644, 6.144, 13.976], [4.932, 5.23, 8.1], [3.539, 5.602, 5.878], [1.932, 9.836, 10.779], [0.951, 0.891, 12.796], [0.9, 5.006, 5.58], [4.918, 9.629, 10.304], [1.792, 8.447, 9.945], [8.076, 7.868, 10.221], [9.077, 7.476, 12.504], [4.967, 3.49, 6.186], [1.839, 7.519, 6.091], [0.846, 8.53, 13.227], [8.409, 1.913, 6.063], [7.998, 6.759, 7.938], [3.024, 1.074, 8.424], [5.907, 5.093, 20.916], [7.018, 3.344, 20.625], [4.588, 6.936, 18.284], [9.74, 10.341, 20.428], [2.631, 9.409, 14.859], [7.349, 1.594, 22.439], [4.894, -0.05, 16.618], [4.54, 1.591, 22.391], [9.739, 3.336, 20.423], [3.242, 10.341, 22.014], [0.291, 9.507, 15.706], [1.77, 10.34, 20.622], [7.02, 10.346, 20.626], [4.224, 0.073, 14.621], [0.655, 1.59, 20.904], [5.706, 1.59, 14.838], [0.657, 8.591, 20.907], [2.098, 8.592, 22.437], [2.098, 1.593, 22.43], [8.494, 3.341, 22.012], [0.657, 5.09, 20.905], [6.533, 1.396, 16.745], [9.132, 8.22, 18.305], [3.265, 5.319, 18.278], [5.908, 8.595, 20.914], [7.88, -0.041, 16.857], [7.063, 4.921, 17.015], [9.968, 2.469, 14.509], [4.491, 10.344, 20.431], [2.092, 8.471, 16.615], [9.639, 3.584, 18.347], [8.494, 10.343, 22.014], [7.351, 5.092, 22.441], [1.683, 1.677, 17.181], [9.792, 1.592, 22.384], [4.541, 5.092, 22.39], [1.769, 6.841, 20.623], [5.904, 1.594, 20.914], [5.599, 8.679, 18.837], [0.148, 3.734, 16.565], [3.243, 6.84, 22.015], [3.24, 3.341, 22.014], [9.068, 8.84, 16.428], [9.737, 6.84, 20.424], [4.541, 8.59, 22.387], [6.036, 6.644, 16.739], [2.098, 5.091, 22.436], [2.959, 1.615, 15.136], [5.7, 1.606, 18.636], [8.497, 6.841, 22.015], [7.351, 8.597, 22.441], [8.461, 7.459, 15.331], [4.266, 3.451, 18.378], [0.29, 1.856, 18.606], [4.49, 6.841, 20.43], [9.792, 5.089, 22.38], [4.49, 3.341, 20.432], [1.77, 3.343, 20.619], [9.793, 8.586, 22.383], [4.616, 3.883, 13.212], [7.89, 2.949, 17.373], [3.052, 8.388, 18.511], [2.171, 10.322, 17.421], [1.681, 5.182, 16.936], [0.582, 4.934, 18.808], [7.019, 6.844, 20.631], [4.035, 10.238, 18.429], [3.868, 3.432, 15.06], [3.138, 1.655, 18.65], [8.519, 5.444, 18.327], [5.76, 5.012, 18.794], [8.385, 4.772, 15.395], [9.129, 6.798, 18.889], [5.29, 8.408, 14.518], [5.363, 3.591, 16.572], [0.859, 6.961, 16.761], [5.983, 2.448, 13.112], [5.015, 0.064, 11.453], [5.134, 7.482, 15.761], [1.117, 9.418, 14.359], [4.167, 3.157, 9.511], [6.504, 8.193, 12.262], [3.748, 7.333, 16.379], [8.335, 9.913, 18.975], [9.577, 3.691, 15.342], [8.004, 6.171, 14.67], [2.622, 4.907, 15.137]]}, "run_times": ["melt and quench of 2 cells with the learned potential PET-MAD, 64 runs (159 atoms): 2,230 to 5,603 s each on 4 vCPUs (AMD EPYC, Intel Xeon).", "r²SCAN relaxation, 128 runs (159 atoms): 107 to 1,411 s each on 16 vCPUs (AMD EPYC, Intel Xeon).", "HSE06 single point, 4 runs (159 atoms): 487 to 757 s each on 16 vCPUs (AMD EPYC, Intel Xeon)."]}